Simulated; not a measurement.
{"property": "adsorption energy", "adsorbate": "MeSH", "adsorbate_name": "methanethiol", "adsorbate_formula": "CH4S", "surface": "TiN(111), with a full layer of O in the places of the next N, and H on one O in three", "series": ["Adsorption of H2S and the thiols, RSH, on TiN(111), with a full layer of O in the places of the next N, and H on one O in three, changing the group R", "Adsorption of MeSH on the metals, nitrides and oxides that meet in selective deposition, changing the surface", "Adsorption of MeSH on TiN(111), changing how the surface is ended"], "definition": "The energy of the slab with one adsorbate, less those of the relaxed clean slab and the free adsorbate, so that a negative one means binding. It has no zero-point, thermal or spin–orbit term.", "method": "Plane-wave PAW DFT, with a dipole correction and Gaussian smearing of 0.2 eV, extrapolated to none. r²SCAN+rVV10 relaxed the slabs at a cutoff of 570 eV with a shifted 2×2 mesh, and their energies are single points with a shifted 3×3 mesh. rev-vdW-DF2 and vdW-DF2 each relaxed the lowest structure and its references again, with no search of its own (so a looser form may be lower in it) and with the slab scaled to its own lattice, at 510 eV (570 for vdW-DF2). The free adsorbate is in a box, at Γ with 0.01 eV of smearing. The DFT code's cutoffs are the middle of a smooth edge, and its single points have its search for lower electronic states. The slab's runs have no spin.", "slab": "The slab was cut from the bulk crystal, with 7 atomic layers, of which 4 are Ti. The lowest 3 are held at the bulk's places. A held layer of O covers its back. Its cell has 48 Ti, 36 N, 24 O and 4 H, and one adsorbate on one side, which is 1.08 per nm².", "search": "The learned potential PET-MAD with D3 and another learned potential proposed poses from 208 starts and 48 further moves. DFT took a few steps in 10 trials, and went on to relax 4. The search was for the whole molecule, and didn't look for its reactions, whose products may lie much lower. Starts were put in contact, so a barrier may lie between the gas and a structure here.", "known_errors": "This sort of face wasn't checked against measurements. On others r²SCAN+rVV10 mostly bound small adsorbates too strongly, with mean errors of 23% for atoms, radicals and CO on bare metals, 31% for other molecules there and 41% on bare conducting compounds. Against the RPA on its own structures, on Cu, Ru, Mo and TiN, r²SCAN+rVV10 bound molecules more strongly by 0.42 eV on average (44%, in 38 cases), and atoms and radicals by 0.45 eV (12%, in 17). rev-vdW-DF2 did so by 21% and 13%. In 70 random cases, two searches that were at least as thorough as this one differed by over 0.05 eV in five (by up to 1.2 eV, or about 50%), and in a sixth only one of them found a minimum with the molecule whole. So a lower structure is missed in a few per cent or more. In 25 cases, 1.3 to 2 times the area moved the energy by 0.02 eV on average (1%), and 0.19 at most. On ten metallic faces two more held layers moved CO's and O's energies by 0.06 eV on average (2%), and by 0.13 at most.", "notes": ["The full, ordered layer is an idealised ending."], "adsorption_energy_eV": {"r²SCAN+rVV10": -0.58, "rev-vdW-DF2": -0.56, "vdW-DF2": -0.51}, "agreement": "The 3 functionals agree on the sign. They span 0.07 eV, or 12% of r²SCAN+rVV10's value.", "log10_of_the_desorption_rate_per_s": {"about": "Only an estimate, which takes the binding energy for the barrier. Its prefactor of 1e15 per second is assumed, and could be off by two or three powers of ten. Each 0.1 eV of error in the energy is about another, and r²SCAN+rVV10 mostly binds too strongly, so the true rate is probably higher, and may lie outside the range. A reaction may come first.", "150 °C": {"r²SCAN+rVV10": 8, "range_over_the_functionals": [8, 9]}, "300 °C": {"r²SCAN+rVV10": 10, "range_over_the_functionals": [10, 11]}}, "in_r²SCAN+rVV10": {"geometry": {"about": "A bond here is a distance within 0.4 Å of the sum of two covalent radii, or 0.3 Å with H.", "binding": "No atom of it is within bonding distance of the surface. It donates 1 hydrogen bond and accepts 1 hydrogen bond.", "hydrogen_bonds_ang": [{"surface O–H···S": 2.15}, {"adsorbate S–H···O": 2.18}], "height_of_its_lowest_S_over_the_outermost_O_ang": 2.87, "its_most_changed_bonds_free_and_adsorbed_ang": {"S–H": [[1.342, 1.35]], "S–C": [[1.813, 1.818]], "C–H": [[1.087, 1.089], [1.088, 1.088], [1.088, 1.088]]}, "largest_move_in_the_slab_but_for_H_ang": {"O": 0.02}, "shortest_distance_to_its_periodic_images_ang": 7.89}, "parts_of_the_energy_eV": {"straining_the_slab": 0.04, "straining_the_adsorbate": 0.01, "joining_the_two_in_those_shapes": -0.63}, "rVV10's_term_within_the_whole_eV": -0.2, "bader_charges_e": {"net_on_the_adsorbate's_atoms": 0.06, "at_its_closest_bonds_before_and_after": {"surface H (which had bonds to 1 O)": [0.61, 0.6], "adsorbate S (which had bonds to 1 C and 1 H)": [0.02, -0.04], "adsorbate H (which had bonds to 1 S)": [-0.06, 0.04], "surface O (which had bonds to 3 Ti)": [-1.23, -1.25]}}, "dipole_of_the_free_adsorbate_debye": 1.59, "work_function_clean_and_covered_eV": [3.53, 3.55], "vibrations": {"about": "Harmonic and unscaled. The slab is fixed. Modes against the surface are rough, and those under 100 cm⁻¹ aren't listed.", "free_per_cm": [3139, 3135, 3045, 2685, 1483, 1469, 1348, 1098, 976, 801, 710, 241], "adsorbed_per_cm": [3137, 3129, 3032, 2600, 1487, 1468, 1349, 1101, 992, 817, 704, 472, 152, 136, 104], "change_of_zero_point_energy_on_adsorption_eV": 0.04}, "other_relaxed_structures": [{"binding": "No atom of it is within bonding distance of the surface. It accepts 1 hydrogen bond.", "energy_from_the_same_zero_eV": -0.58}], "structure": {"about": "In Å, from the slab's nearest atom, with z along the outward normal.", "cell_ang": [[10.347, 0.0, 0.0], [-5.174, 8.961, 0.0], [0.0, 0.0, 31.0]], "adsorbate": ["C 1.53 1.42 2.12", "S -0.23 1.10 1.83", "H 2.08 1.42 1.17", "H 1.66 2.37 2.64", "H 1.90 0.61 2.75", "H -0.42 2.06 0.90"], "nearest_atoms_of_the_slab": ["H 0.00 0.00 0.00", "O 0.06 2.86 -1.06", "O 2.65 1.38 -1.07", "O 0.06 -0.12 -0.98", "O -2.52 1.38 -1.07", "H 2.66 4.38 0.00", "H -2.54 4.36 0.00", "Ti -1.62 2.80 -2.10", "Ti 0.96 1.43 -2.10", "O -2.52 4.36 -0.96", "O 2.65 4.36 -0.96", "H 5.25 -0.13 0.00", "O 2.65 -1.61 -1.07", "Ti 3.56 2.80 -2.10", "Ti 3.43 -0.12 -2.10"]}}, "as_the_other_functionals_relaxed_it": {"rev-vdW-DF2": {"lattice_longer_by_percent": 0.1, "distance_from_its_H_to_O_ang": 2.31}, "vdW-DF2": {"lattice_longer_by_percent": 2.5, "binding": "No atom of it is within bonding distance of the surface. It accepts 1 hydrogen bond.", "distance_from_its_H_to_O_ang": 2.38}}, "orbital_levels_from_the_vacuum_eV": {"about": "An empty level within 1.2 eV of the vacuum is left out.", "r²SCAN+rVV10": {"free_adsorbate": {"highest_filled": -5.79}}}, "runs_below": "They are those on the slab with its adsorbate, and any that ran out of memory. The references' had like inputs, and are left out with their warnings. The first steps were stopped after six on purpose, which the DFT code can call a failure.", "run_times": ["relaxations with a learned potential, and not DFT (118 atoms): 29 s on one shared H100.", "search for poses with the learned potential PET-MAD-S 1.6.0 and D3 (118 atoms): 1,200 s on 16 vCPUs (AMD EPYC).", "r²SCAN+rVV10 first steps from several poses in the DFT code, 3 runs (118 atoms): 631 to 1,049 s each on 8 vCPUs (AMD EPYC).", "r²SCAN+rVV10 relaxation, 3 runs (118 atoms): 107 to 674 s each on 8 vCPUs (AMD EPYC).", "r²SCAN+rVV10 forces at displaced structures, for vibrations, in the DFT code (118 atoms): 2,787 s on 8 vCPUs (AMD EPYC).", "run in the DFT code that needed more memory, 2 runs: 444 to 877 s each on 8 vCPUs (AMD EPYC).", "r²SCAN+rVV10 single point (118 atoms): 470 s on 16 vCPUs (AMD EPYC).", "r²SCAN+rVV10 single point, 3 runs (118 atoms): 528 to 671 s each on 8 vCPUs (AMD EPYC).", "rev-vdW-DF2 relaxation (118 atoms): 393 s on 8 vCPUs (AMD EPYC).", "rev-vdW-DF2 single point (118 atoms): 133 s on 8 vCPUs (AMD EPYC).", "vdW-DF2 relaxation (118 atoms): 323 s on 8 vCPUs (AMD EPYC).", "vdW-DF2 single point (118 atoms): 142 s on 8 vCPUs (AMD EPYC)."]}